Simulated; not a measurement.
{"formula": "ThHTeBr", "space_group": "R3m", "property": "electric field gradients and quadrupole couplings", "method": {"name": "r²SCAN+rVV10", "program": "dft", "known_error": "In our tests on 74 crystals, 83 quadrupole couplings of various elements lay typically 10% from the measured ones, and within 25% four times in five, though small ones can be far off."}, "notes": ["The gradients are for atoms at rest. Vzz is the tensor's principal value of largest size. A coupling is the size of eQVzz/h, for the isotope's tabulated quadrupole moment Q (Stone, IAEA, INDC(NDS)-0833, 2021).", "Spin–orbit coupling is left out, which can move the gradients at and beside Th and Te. In our tests it moved some heavy elements' by next to nothing, and Bi's in Bi₂Se₃ by over half.", "We haven't compared a gradient at Th with measurement, so the known error doesn't cover it.", "Our tests had no ²H.", "The remaining notes are on the crystal's structure and ground state.", "The gap in r²SCAN+rVV10 is typically 20 to 30% too narrow, by our tests.", "With spin–orbit coupling a gap in r²SCAN+rVV10 is usually too narrow, so it needn't be nearer the real one than the gap without."], "values": {"sites": {"Th": {"Vzz_1e21_V_per_m2": 16.8, "asymmetry": 0.0, "isotope": "229Th", "quadrupole_coupling_size_MHz": 1265, "highest_NQR_line_MHz": 380}, "H": {"Vzz_1e21_V_per_m2": -0.44, "asymmetry": 0.0, "isotope": "2H", "quadrupole_coupling_size_MHz": 0.031, "highest_NQR_line_MHz": 0.023}, "Te": {"Vzz_1e21_V_per_m2": 2.67, "asymmetry": 0.0}, "Br": {"Vzz_1e21_V_per_m2": 1.05, "asymmetry": 0.0, "Vzz_axis": "along c", "isotope": "79Br", "quadrupole_coupling_size_MHz": 7.86, "highest_NQR_line_MHz": 3.93}}}, "structure": {"cell": {"a": 4.112, "c": 21.594}, "sites": [["Th", "3a", 0, 0, 0], ["H", "3a", 0, 0, 0.3292], ["Te", "3a", 0, 0, 0.7598], ["Br", "3a", 0, 0, 0.5755]], "relaxed_in": "r²SCAN+rVV10", "starting_structure": "a calculated one from the Alexandria database"}, "ground_state": {"method": "r²SCAN+rVV10", "program": "dft", "energy_above_hull_meV_per_atom": 0, "magnetic_order": "none"}, "notes_on_the_results": {"notes": ["By Löwdin's projections, Br's p orbital along the axis of Vzz holds 1.74 electrons, and the two across it 1.76 each on average. These counts move charge from anions to cations, so they compare only between sites with like neighbours, and to about 0.03 electron. In our tests an imbalance of under 0.2 electron followed the gradient poorly."]}, "run_times": {"this_property": ["r²SCAN+rVV10 single point with electric field gradients (4 atoms, 392 k-points): 7 s on 4 vCPUs (AMD EPYC).", "r²SCAN+rVV10 single point (4 atoms, 392 k-points): 7 s on 4 vCPUs (AMD EPYC).", "Together these used 56 vCPU-seconds."]}}